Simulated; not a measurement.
{"formula": "La2CoTi3O10", "space_group": "I-4m2", "property": "dielectric response", "method": {"name": "r²SCAN+U (U = 2.3 eV on Co and 1.4 eV on Ti) finite displacements for the vibrations and the Born charges, by forces and Berry phases, and HSE06 perturbation theory for the electronic permittivity, at 0 K, in its magnetic order and averaged over that order's domains", "program": "dft", "known_error": "In our tests of this method on magnetic insulators in which HSE06 gave a value, most of them with a U, the electronic permittivity was typically 5% from the measured one (12 crystals, whose mean errors reached 10%), and the static one typically 7% (15, many measured at room temperature, whose mean errors reached 21%)."}, "notes": ["Perturbation theory here doesn't take r²SCAN with spin, so the electronic permittivity is HSE06's, on the same structure.", "The indices and the reflectance, at normal incidence, hold well below the gap and above the vibrations, and the polarisability is by Clausius and Mossotti's relation. A single permittivity is a mean over directions, and the single index and the reflectance follow from the mean electronic permittivity. The principal indices are listed lowest first, and the birefringence is their spread.", "Tensors have x along a and y in the plane of a and b, and a Born tensor is that of the atom at its site's listed position, with a row for each direction of the field. An element's sites are numbered in the structure's order.", "The listed frequencies are harmonic, at Γ and transverse, with each degenerate set given once. Stability away from Γ wasn't calculated.", "The static permittivity is for a cell that keeps its shape, so it leaves out any part from a piezoelectric strain.", "The remaining notes are on the crystal's structure and ground state.", "In our tests on oxides, the gap in r²SCAN with a U missed measured ones by 0.5 eV on average, and was about as often too wide as too narrow.", "r²SCAN+U can choose the wrong magnetic order, or give one to a crystal that really has none."], "structure": {"cell": {"a": 3.819, "c": 27.241}, "sites": [["La", "4e", 0, 0, 0.4204], ["Co", "2c", 0, 0.5, 0.25], ["Ti", "2a", 0, 0, 0], ["Ti", "4e", 0, 0, 0.1561], ["O", "4e", 0, 0, 0.0712], ["O", "4e", 0, 0, 0.2218], ["O", "4f", 0, 0.5, 0.0006], ["O", "4f", 0, 0.5, 0.1415], ["O", "4f", 0, 0.5, 0.6391]], "relaxed_in": "r²SCAN+U (U = 2.3 eV on Co and 1.4 eV on Ti)", "starting_structure": "a calculated one from the Materials Project"}, "values": {"static_permittivity": 58.8, "electronic_permittivity": 4.85, "ionic_permittivity": 54.0, "refractive_index": 2.2, "principal_refractive_indices": [2.173, 2.215, 2.215], "birefringence": 0.042, "reflectance_below_the_gap": 0.141, "electronic_polarisability_Å3_per_formula_unit": 26.6, "static_permittivity_tensor": [[75.7, 0, 0], [0, 75.7, 0], [0, 0, 25.1]], "electronic_permittivity_tensor": [[4.91, 0, 0], [0, 4.91, 0], [0, 0, 4.72]], "born_charges_e": [{"site": "La", "mean": 4.19, "tensor": [[4.45, 0, 0], [0, 4.31, 0], [0, 0, 3.81]]}, {"site": "Co", "mean": 2.52, "tensor": [[2.48, 0, 0], [0, 2.48, 0], [0, 0, 2.6]]}, {"site": "Ti1", "mean": 6.23, "tensor": [[6.68, 0, 0], [0, 6.68, 0], [0, 0, 5.32]]}, {"site": "Ti2", "mean": 5.63, "tensor": [[5.63, 0, 0], [0, 5.84, 0], [0, 0, 5.42]]}, {"site": "O1", "mean": -2.91, "tensor": [[-2.53, 0, 0], [0, -2.55, 0], [0, 0, -3.64]]}, {"site": "O2", "mean": -2.32, "tensor": [[-0.95, 0, 0], [0, -2.15, 0], [0, 0, -3.86]]}, {"site": "O3", "mean": -3.11, "tensor": [[-2.09, 0, 0], [0, -5.39, 0], [0, 0, -1.85]]}, {"site": "O4", "mean": -2.98, "tensor": [[-2.06, 0, 0], [0, -4.82, 0], [0, 0, -2.06]]}, {"site": "O5", "mean": -2.88, "tensor": [[-4.61, 0, 0], [0, -2.24, 0], [0, 0, -1.79]]}], "infrared_active_frequencies_cm-1": [64, 86, 96, 130, 149, 170, 184, 202, 236, 241, 253, 268, 286, 302, 307, 379, 397, 470, 552, 559, 572, 626, 787], "permittivity_that_each_adds": [0.09, 20.8, 9.75, 3.17, 0.23, 0.57, 0.77, 1.22, 8.85, 0.56, 2.2, 0.1, 2.0, 0.02, 0.0, 0.41, 1.71, 0.11, 0.27, 0.17, 0.38, 0.56, 0.08], "other_optical_frequencies_cm-1": [116, 204, 226, 307, 509, 655, 824], "highest_polar_longitudinal_frequency_cm-1": 841}, "ground_state": {"method": "r²SCAN+U", "program": "dft", "energy_above_hull_meV_per_atom": 49, "magnetic_order": "antiferromagnetic"}, "notes_on_the_results": {"notes": ["Of the 54.0 that the ions add to the mean permittivity, 20.8 comes from the vibration at 86 cm⁻¹ (kinetic energy 41% La, 37% O and 20% Co), 9.75 from that at 96 cm⁻¹ (46% O and 39% Co) and 8.85 from that at 236 cm⁻¹ (70% O and 28% Ti). The polar vibrations' mean frequency, weighted by what each adds and taken over inverse squares, is 111 cm⁻¹.", "The lowest optical vibration's kinetic energy is 72% La and 13% Ti, and the highest one's 73% O and 27% Ti.", "For comparison, the crystal was relaxed again and calculated wholly in PBEsol, with a U of 3.32 eV on Co. Its volume there is 2.1% smaller. Its gap on the k-mesh is then 1.88 eV. That gives a mean electronic permittivity of 5.95 and no firm static one, with the lowest vibration at 49 cm⁻¹. That relaxation, and any run in PBEsol with phonons or Berry phases, count in this record's times, but not in its values."]}, "run_times": {"this_property": ["r²SCAN+U finite-difference Γ-point phonons with their ground state (32 atoms, 48 k-points, spin-polarised): 58 min on 16 vCPUs (Intel Xeon).", "r²SCAN+U single point with Berry-phase polarisation, 26 runs (32 atoms, 6×6×6 k-mesh, spin-polarised): 2.6 to 10 min each on 16 vCPUs, summing to 2.8 h.", "HSE06 single point (32 atoms, 24 k-points, spin-polarised): 12 min on 16 vCPUs (Intel Xeon).", "HSE06 DFPT permittivity and Born charges with their ground state (32 atoms, 24 k-points, further k-points of its own for the field's response, spin-polarised): 18 min on 32 vCPUs (Intel Xeon).", "PBEsol+U single point, 2 runs (32 atoms, 36 k-points, spin-polarised): 46 to 63 s each on 4 vCPUs (Intel Xeon).", "PBEsol+U single point (32 atoms, 100 k-points, spin-polarised): 55 s on 16 vCPUs (Intel Xeon).", "PBEsol+U search for the lowest filling of the orbitals (32 atoms, 9 k-points, spin-polarised, light settings): 2.9 min on 4 vCPUs (Intel Xeon).", "PBEsol+U relaxation (32 atoms, 36 k-points, spin-polarised, 8 steps): 50 s on 16 vCPUs (Intel Xeon).", "PBEsol+U single point with band energies, 2 runs (32 atoms, 100 k-points, spin-polarised): 40 s (bands at 4 k-points) and 56 s (bands at 43 k-points) on 16 vCPUs (Intel Xeon).", "PBEsol+U DFPT Γ-point phonons, permittivity and Born charges with their ground state (32 atoms, 40 k-points, 320-point k-mesh for the field's response in a reduced basis, spin-polarised): 1.9 h on 32 vCPUs (Intel Xeon).", "Together these used 136 vCPU-hours."]}}